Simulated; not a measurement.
{"formula": "KTeS3", "space_group": "P-1", "property": "spin–orbit splittings at the band edges", "method": {"name": "r²SCAN with spin–orbit coupling", "program": "dft", "known_error": "In our tests on 11 semiconductors with no atom heavier than tellurium, r²SCAN's split-off energies were typically 5% under the measured ones (in Carrier and Wei, arXiv:cond-mat/0403409), while its gaps are usually too narrow, and its spin splittings have had only one test against measurement (Sakano et al., arXiv:1205.3005)."}, "notes": ["The bands, and so the gap, were made self-consistent with spin–orbit coupling, with no atom moved.", "The crystal has an inversion, which with time reversal keeps every level twofold, so no band's spins are split.", "Coordinates of k are in the reciprocal axes of the conventional cell.", "The remaining notes are on the crystal's structure and ground state.", "The gap in r²SCAN+rVV10 is typically 20 to 30% too narrow, by our tests."], "caution": "The crystal's structure or ground state is in some doubt; see the notes after the results.", "structure": {"cell": {"a": 6.737, "b": 6.191, "c": 8.071, "alpha": 113.75, "beta": 107.01, "gamma": 67.97}, "sites": [["K", "2i", 0.0662, 0.2985, 0.1766], ["Te", "2i", 0.2866, -0.0037, 0.6247], ["S", "2i", 0.0594, 0.8451, 0.2714], ["S", "2i", 0.3196, 0.3349, 0.5893], ["S", "2i", 0.5086, 0.8567, 1.0419]], "relaxed_in": "r²SCAN+rVV10", "starting_structure": "a calculated one from the Alexandria database"}, "values": {"r²SCAN_gap_without_the_coupling_eV": 1.5, "r²SCAN_gap_with_the_coupling_eV": 1.48, "valence_top_at": "near k = (0.13, −0.46, 0.38)", "conduction_bottom_at": "near k = (0.6, 0.51, −0.25)", "valence_spin_splitting_meV": 0, "valence_spin_splitting_coefficient_α_eV_Å": 0, "conduction_spin_splitting_meV": 0, "conduction_spin_splitting_coefficient_α_eV_Å": 0}, "ground_state": {"method": "r²SCAN+rVV10", "program": "dft", "energy_above_hull_meV_per_atom": 17, "magnetic_order": "none"}, "notes_on_the_results": {"notes": ["Without the coupling, neither edge is a threefold level that lies clear of the other bands, so no split-off energy is given.", "The remaining notes are on the crystal's structure and ground state.", "The crystal's relaxation moved far from the starting structure."]}, "run_times": {"this_property": ["r²SCAN single point (10 atoms, 48 k-points): 14 s on 4 vCPUs (Intel Xeon).", "r²SCAN single point (10 atoms, 144 k-points): 7 s on 16 vCPUs (Intel Xeon).", "r²SCAN single point with band energies, 3 runs (10 atoms, 48 k-points): from 4 s (bands at 88 k-points) to 11 s (bands at 156 k-points) on 16 vCPUs, summing to 21 s.", "r²SCAN+SOC single point with band energies (10 atoms, 48 k-points, with a search for the band edges over many further k-points): 9 s on 16 vCPUs (AMD EPYC).", "Together these used 11 vCPU-minutes."]}}